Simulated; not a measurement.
{"formula": "La2Ti2O5Se2", "space_group": "C2/m", "property": "Seebeck coefficient against doping and temperature", "of": {"carriers": "holes"}, "method": {"name": "Boltzmann equation at a constant relaxation time, on HSE06's bands with spin–orbit coupling, as our own script fitted them to its levels and r²SCAN's", "program": "The DFT code and BoltzTraP2 26.3.1", "known_error": "In our tests on 16 doped crystals with gaps under 1 eV in r²SCAN, it missed 66 measured coefficients by 20 μV/K in the median, and nine in ten by under 70. Our checks add no k-points between the lines that a note describes, so a value can occasionally be off by several times what they show, above all where many bands cross near an edge, as in a supercell."}, "notes": ["Each mass is that of one parabolic band with as many holes and the same conductivity or Seebeck coefficient.", "While one sign of carrier conducts, the coefficient depends on how the relaxation time changes with energy, and not on its length. The second set of values has scattering in proportion to the density of states, which in doped crystals missed measurements by more, nearly always falling short, and sometimes had the wrong sign.", "Doping only moves the Fermi level in the static crystal's bands, which is crude at 10²¹ per cm³. Phonon drag and polarons are left out, and whether the crystal can be so doped or so heated isn't calculated."], "caution": "Some of these results are doubtful; see the notes after them.", "values": {"net_doping_per_cm3": [1e+18, 1e+19, 1e+20, 1e+21], "seebeck_coefficient_microvolt_per_K": {"300 K": [469, 271, 84, 26], "600 K": [532, 334, 142, 57], "900 K": [581, 383, 193, 87]}, "seebeck_coefficient_with_scattering_by_density_of_states_microvolt_per_K": {"300 K": [459, 261, 70, -18], "600 K": [510, 311, 111, -25], "900 K": [541, 342, 143, -8]}, "seebeck_coefficient_by_axis_microvolt_per_K": {"best conducting": {"300 K": [468, 270, 83, 23], "600 K": [530, 332, 139, 54], "900 K": [578, 380, 189, 84]}, "second": {"300 K": [469, 271, 85, 24], "600 K": [533, 335, 143, 54], "900 K": [582, 384, 194, 85]}, "third": {"300 K": [null, null, null, 114], "600 K": [null, null, null, 147], "900 K": [null, null, null, 163]}}, "conductivity_over_relaxation_time_1e18_per_ohm_m_s": {"300 K": [0.048, 0.48, 4.4, 18], "600 K": [0.042, 0.42, 3.8, 18], "900 K": [0.036, 0.35, 3.2, 18]}, "conductivity_over_relaxation_time_by_axis_1e18_per_ohm_m_s": {"best conducting": {"300 K": [0.076, 0.76, 6.9, 27], "600 K": [0.066, 0.66, 6.0, 26], "900 K": [0.055, 0.55, 5.0, 26]}, "second": {"300 K": [0.069, 0.68, 6.2, 26], "600 K": [0.061, 0.6, 5.5, 26], "900 K": [0.051, 0.51, 4.7, 26]}, "third": {"300 K": [null, null, null, 1.7], "600 K": [null, null, null, 1.7], "900 K": [null, null, null, 1.7]}}, "undoped_seebeck_coefficient_microvolt_per_K": {"900 K": 267}, "undoped_seebeck_coefficient_with_scattering_by_density_of_states_microvolt_per_K": {"900 K": 600}, "undoped_seebeck_coefficient_by_axis_microvolt_per_K": {"best conducting": {"900 K": 252}, "second": {"900 K": 283}, "third": {"900 K": null}}, "undoped_conductivity_over_relaxation_time_1e18_per_ohm_m_s": {"900 K": 0.00063}, "undoped_conductivity_over_relaxation_time_by_axis_1e18_per_ohm_m_s": {"best conducting": {"900 K": 0.00099}, "second": {"900 K": 0.0009}, "third": {"900 K": null}}, "undoped_carriers_of_each_sign_per_cm3": {"900 K": 1.2e+16}, "fermi_level_below_the_valence_band_top_eV": {"300 K": [-0.09, -0.03, 0.07, 0.36], "600 K": [-0.22, -0.1, 0.05, 0.35], "900 K": [-0.37, -0.19, 0.01, 0.32]}, "conductivity_mass_in_electron_masses": {"300 K": [0.58, 0.59, 0.65, 1.6], "600 K": [0.66, 0.67, 0.73, 1.6], "900 K": [0.79, 0.8, 0.87, 1.6]}, "seebeck_mass_in_electron_masses": {"300 K": [0.83, 0.81, 0.63, 0.87], "600 K": [0.67, 0.67, 0.61, 0.96], "900 K": [0.66, 0.66, 0.65, 1.0]}, "highest_power_factor_over_relaxation_time_1e10_W_per_m_K2_s": {"300 K": 4.5, "600 K": 8.0, "900 K": 14}, "doping_at_that_power_factor_per_cm3": {"300 K": 3e+19, "600 K": 7e+19, "900 K": 1e+21}, "seebeck_coefficient_at_that_power_factor_microvolt_per_K": {"300 K": 170, "600 K": 175, "900 K": 87}, "with_a_coefficient_of_at_least_100_microvolt_per_K": {"highest_power_factor_over_relaxation_time_1e10_W_per_m_K2_s": {"900 K": 12}, "doping_at_that_power_factor_per_cm3": {"900 K": 1e+20}, "seebeck_coefficient_at_that_power_factor_microvolt_per_K": {"900 K": 164}}, "gap_of_these_bands_eV": 1.5}, "structure": {"cell": {"a": 5.594, "b": 5.588, "c": 12.422, "beta": 102.67}, "sites": [["La", "4i", 0.3429, 0, 0.6853], ["Ti", "4i", 0.0549, 0, 0.1478], ["O", "2a", 0, 0, 0], ["O", "8j", 0.1499, 0.246, 0.8184], ["Se", "4i", 0.2013, 0, 0.4019]], "relaxed_in": "r²SCAN", "starting_structure": "a calculated one from the Alexandria database"}, "ground_state": {"method": "r²SCAN", "program": "dft", "energy_above_hull_meV_per_atom": 42, "magnetic_order": "none"}, "notes_on_the_results": {"notes": ["The bands are r²SCAN's, corrected by a fit to HSE06's own levels at 42 k-points. Near the edges the fit misses a point that is left out of it by about 2 meV, on average.", "The bands have a gap of 1.50 eV, against a gap of 0.81 eV in r²SCAN with spin–orbit coupling. HSE06 places f bands only roughly, so these results would be unreliable if the narrow f bands of La lay near a band edge, which this calculation doesn't tell.", "The sums count the calculated bands' states within 1.2 eV of the band edges, with BoltzTraP2's limit on the Fermi function's argument (fd._FD_XMAX) set to 60. For the second set, our script finds the mean squared velocity at each energy in bins of 0.005 meV, on up to eight randomly shifted k-meshes.", "BoltzTraP2 interpolated the bands from 894 k-points that symmetry leaves distinct, and misses further points near the edges by about 1 meV. The crystal's lattice planes lie up to 12.1 Å apart, so each k-point near a band edge was put on a line of 16 across the zone, at right angles to those planes. As a check, the sums were repeated with lines of half as many, and with a Fourier series that is smoother from one line to the next, each time with other random shifts. That changes the given tables of Seebeck coefficients and conductivities by 4% or less, with a coefficient's size taken as at least 86 μV/K and at most 500. Any that it changes by over 5%, or doesn't give, is null, as is an axis's coefficient wherever its conductivity is. So is any mass or power factor that rests on one, or itself changes by over 10%, or whose best doping isn't settled. The values along an axis are null wherever it conducts under 2% as well as the best, since the fit's errors of a few meV can exceed the bands' own dispersion along it.", "The undoped values hang on the gap, and the coefficient above all on the assumption that electrons and holes have the same relaxation time. At 900 K they hold only for a perfect crystal, since a real one's defects can outnumber so few carriers. At 300 and 600 K so few carriers cross the gap that they aren't given.", "The values without an axis are for grains of all orientations side by side. In so low a symmetry the axes are the conductivity's principal ones, which are found anew at each doping and temperature. It can conduct under 5% as well along the third as it does at best, so the coefficient there is of little use.", "The highest power factor is sought among the dopings of 10¹⁷ to 10²¹ per cm³ that give the coefficient the carriers' own sign, and leave the Fermi level within 0.5 eV of the gap. At 900 K it is still rising at one of those limits. At 900 K its coefficient is under 100 μV/K in size, so the carriers' own conduction of heat would leave a poor thermoelectric.", "The remaining notes are on the crystal's structure and ground state.", "At its size, the gap in r²SCAN is typically 20 to 40% too narrow, by our tests, and can be under half the real one."]}, "run_times": {"this_property": ["r²SCAN+SOC single point with band energies, 6 runs (11 atoms, 120 k-points): from 14 s (bands at 12 k-points) to 46 s (bands at 40 k-points) on 16 vCPUs, summing to 2.6 min.", "Gaussian-process model of a hybrid's correction to the bands, 3 runs: 1 s each on 4 vCPUs (AMD EPYC), summing to 3 s.", "HSE06+SOC single point with band energies, 2 runs (11 atoms, 30 k-points, light settings): 1.8 min (bands at 12 k-points) and 2.0 min (bands at 18 k-points) on 16 vCPUs (Intel Xeon).", "r²SCAN+SOC single point with band energies, 6 runs (11 atoms, 120 k-points, bands at 118 k-points): 53 to 79 s each on 16 vCPUs (Intel Xeon), summing to 6.6 min.", "BoltzTraP2, band interpolation and Boltzmann transport, 3 runs (11 atoms, 9 bands): from 11 s (452 irreducible k-points) to 31 s (894 irreducible k-points) on 4 vCPUs (AMD EPYC), summing to 67 s.", "Together these used 3.5 vCPU-hours."]}}